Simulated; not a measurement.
{"formula": "C12H32CuLi2O18", "space_group": "P1", "property": "relaxed structure and formation energy", "method": {"name": "r²SCAN+rVV10", "program": "dft", "known_error": "On molecular and organic crystals with hydrogen in our tests, none with a Hubbard U, it put 14 formation energies 0.1 eV per atom below their measured enthalpies, and made volumes 5% too small, on average. Its competing phases and elements may have used any of our builds. Put on one zero, their energies agreed within 0.13 meV per atom in nine of ten, but about one magnetic run in fifty ended in another state."}, "notes": ["The hull is built from a list of measured and predicted phases of these elements, in the same method. Most of those were relaxed by a learned potential and then loosely by DFT, which in a few left the potential's cell as it was.", "In our tests the cohesive energies of 22 transition metals missed by 0.4 eV per atom on average, and a compound carries its elements' errors in proportion.", "The formation energy leaves out zero-point energy, which matters with so much hydrogen.", "The cohesive energy is relative to free atoms, and not to free molecules.", "An organic compound can lie far above the hull and still keep, since its bonds change only over high barriers.", "The groups are judged by their atoms' distances, and leave out bonds to metals.", "A label such as Li1 counts that element's sites, in the structure's order.", "Our list of phases has no other structure of this formula, so none was compared.", "r²SCAN binds monovalent Cu in oxides too weakly against divalent Cu and the metal, by about 0.1 eV for each Cu atom in our test against measurement. So it makes Cu₂O unstable against CuO and Cu, though the real one is stable.", "Without a U, the gap in r²SCAN+rVV10 of a compound with moments on an open d shell can be several times too narrow.", "r²SCAN+rVV10 can choose the wrong magnetic order, or give one to a crystal that really has none."], "caution": "Some of these results are doubtful; see the notes after them.", "values": {"formation_energy_eV_per_atom": -0.76, "energy_above_hull_meV_per_atom": 178, "cohesive_energy_eV_per_atom": 4.24, "band_gap_eV": 1.76, "gap_is_direct": false, "least_direct_gap_eV": 2.36, "density_g_per_cm3": 1.75, "volume_Å3_per_atom": 7.91, "magnetic_order": "ferromagnetic", "kind_of_order_is_decided_in_this_method": false, "net_moment_μB_per_formula_unit": 1.0, "covalent_groups_of_non_metals_per_formula_unit": {"C6H8O5": 2, "H2O": 8}, "dimensions_of_bonding": 0, "is_polar": true, "nearest_neighbours_Å": {"H–O": 0.97, "H–C": 1.09, "C–O": 1.39, "Li–O": 1.88, "Cu–O": 1.94}, "neighbours": {"Li1 and Li2": "4 O at 1.88 to 1.94 Å [LiO₄, with angles of 87 to 124°]", "Cu": "6 O (4 at 1.94 to 2.00 and 2 at 2.59 to 2.61 Å)", "H1, H4, H5, H6, H8, H15, H17, H18, H19, H20, H23, H26, H28 and H32": "1 C at 1.09 to 1.10 Å", "H2, H3, H7, H10, H11, H14, H21, H25, H27, H29 and H31": "1 O at 0.97 to 0.98 Å, facing 1 O at 1.75 to 1.95 Å (O–H···O 153 to 174°)", "H9, H13, H16, H22, H24 and H30": "1 O at 0.98 to 1.02 Å, facing 1 O at 1.58 to 1.74 Å (O–H···O 162 to 176°)", "H12": "1 O at 0.97 Å, facing 1 O at 2.32 Å (O–H···O 159°)", "C1 and C10": "2 H at 1.09 Å (110 to 111° apart), 1 O at 1.45 Å and 1 C at 1.53 Å (O–C–C 104°)", "C2, C3, C4, C6, C7, C8, C9 and C11": "1 H at 1.09 to 1.10 Å, 1 O at 1.39 to 1.45 Å and 2 C at 1.53 to 1.54 Å", "C5 and C12": "1 H at 1.09 Å, 2 O at 1.41 to 1.43 Å and 1 C at 1.54 Å", "O1, O2, O4 and O5": "2 H at 0.97 to 0.99 Å (105 to 108° apart) and 1 Li at 1.90 to 1.92 Å", "O3 and O9": "2 C at 1.41 to 1.45 Å (107° apart)", "O6, O12, O13 and O16": "2 H at 0.97 to 1.02 Å (104 to 109° apart)", "O7, O11, O14 and O18": "1 C at 1.39 to 1.40 Å, 1 Li at 1.88 to 1.94 Å and 1 Cu at 1.94 to 2.00 Å", "O8 and O17": "2 C at 1.42 to 1.45 Å (101 to 102° apart) and 1 Cu at 2.59 to 2.61 Å", "O10 and O15": "1 H at 0.98 Å and 1 C at 1.42 to 1.43 Å"}, "shortest_distances_of_other_pairs_Å": {"Li–Cu": 2.81, "Cu–C": 2.84}, "lowest_mixture_of_other_formulas": [{"formula": "H2O", "space_group": "R-3", "share_of_atoms": 0.692, "formation_energy_eV_per_atom": -1.067, "structure_is_from": "the Materials Project"}, {"formula": "C", "share_of_atoms": 0.162}, {"formula": "Li2CO3", "space_group": "C2/c", "share_of_atoms": 0.092, "formation_energy_eV_per_atom": -2.05, "structure_is_from": "the Materials Project"}, {"formula": "CH4", "space_group": "I-43m", "share_of_atoms": 0.038, "formation_energy_eV_per_atom": -0.258, "structure_is_from": "the Materials Project"}, {"formula": "Cu", "share_of_atoms": 0.015}], "energy_above_that_mixture_meV_per_atom": 178}, "structure": {"cell": {"a": 7.592, "b": 8.759, "c": 9.479, "alpha": 66.64, "beta": 85.88, "gamma": 63.63}, "sites": [["Li", "1a", 0.0021, -0.0008, -0.0043], ["Li", "1a", 0.2893, 0.153, 0.2692], ["Cu", "1a", 0.6446, 0.075, 0.1354], ["H", "1a", 0.1354, 0.7291, 0.3239], ["H", "1a", 0.0842, 0.2616, 0.4504], ["H", "1a", 0.1653, 0.0741, 0.7646], ["H", "1a", 0.1574, 0.4436, 0.9263], ["H", "1a", 0.1439, 0.6624, 0.6637], ["H", "1a", 0.2217, 0.7618, 0.7642], ["H", "1a", 0.2875, 0.1517, 0.5517], ["H", "1a", 0.2623, 0.5803, 0.0695], ["H", "1a", 0.3445, 0.9214, 0.144], ["H", "1a", 0.3543, 0.8282, 0.0298], ["H", "1a", 0.377, 0.2054, 0.7702], ["H", "1a", 0.3966, 0.3766, 0.4547], ["H", "1a", 0.478, 0.3235, 0.3122], ["H", "1a", 0.5134, 0.0074, 0.7796], ["H", "1a", 0.517, 0.6937, 0.4181], ["H", "1a", 0.6064, 0.7225, 0.8918], ["H", "1a", 0.6505, 0.8276, 0.5441], ["H", "1a", 0.6405, 0.4554, 0.1156], ["H", "1a", 0.6618, 0.3094, 0.7326], ["H", "1a", 0.6551, 0.689, 0.1592], ["H", "1a", 0.6975, 0.423, 0.3749], ["H", "1a", 0.7136, 0.1423, 0.5186], ["H", "1a", 0.7908, 0.446, 0.8632], ["H", "1a", 0.8013, 0.8424, 0.9417], ["H", "1a", 0.8092, 0.8891, 0.7589], ["H", "1a", 0.8638, 0.4436, 0.6045], ["H", "1a", 0.8866, 0.9677, 0.5071], ["H", "1a", 0.9473, 0.5522, 0.6898], ["H", "1a", 0.9413, 0.328, 0.2267], ["H", "1a", 0.9518, 0.2262, 0.121], ["H", "1a", 0.993, 0.0639, 0.6917], ["H", "1a", 1.0335, 0.5761, 0.1936], ["C", "1a", 0.2559, 0.636, 0.7479], ["C", "1a", 0.2865, 0.4692, 0.8998], ["C", "1a", 0.3753, 0.4671, 0.0412], ["C", "1a", 0.5555, 0.5049, 0.0044], ["C", "1a", 0.5672, 0.3929, 0.7938], ["C", "1a", 0.6131, 0.7563, 0.3571], ["C", "1a", 0.6899, 0.3872, 0.9194], ["C", "1a", 0.7424, 0.7493, 0.4788], ["C", "1a", 0.7439, 0.6435, 0.2673], ["C", "1a", 0.9036, 0.5556, 0.5808], ["C", "1a", 0.9189, 0.6886, 0.2218], ["C", "1a", 1.0108, 0.6971, 0.3561], ["O", "1a", 0.0297, 0.2657, 0.1658], ["O", "1a", 0.0372, 0.0731, 0.7806], ["O", "1a", 0.07, 0.5297, 0.4927], ["O", "1a", 0.2165, 0.1613, 0.4642], ["O", "1a", 0.2654, 0.891, 0.0909], ["O", "1a", 0.3839, 0.115, 0.7314], ["O", "1a", 0.4334, 0.2935, 0.167], ["O", "1a", 0.4358, 0.317, 0.8661], ["O", "1a", 0.444, 0.5764, 0.6881], ["O", "1a", 0.4909, 0.6995, 0.9204], ["O", "1a", 0.4988, 0.9414, 0.2532], ["O", "1a", 0.5123, 0.3468, 0.4012], ["O", "1a", 0.762, 0.8254, 0.8521], ["O", "1a", 0.7977, 0.2028, 0.0253], ["O", "1a", 0.8138, 0.4465, 0.3531], ["O", "1a", 0.84, 0.0333, 0.5748], ["O", "1a", 0.864, 0.8384, 0.3975], ["O", "1a", 0.8536, 0.8617, 0.0954]], "relaxed_in": "r²SCAN+rVV10", "before_relaxation": {"source": "a measured one from the Crystallography Open Database", "space_group": "P1", "cell": {"a": 7.732, "b": 8.879, "c": 9.772, "alpha": 66.92, "beta": 85.13, "gamma": 64.39}, "sites": [["Li", "1a", 0, 0, 0], ["Li", "1a", 0.2909, 0.1505, 0.2698], ["Cu", "1a", 0.6435, 0.0754, 0.1358], ["H", "1a", 0.0834, 0.7547, 0.315], ["H", "1a", 0.0987, 0.2412, 0.4579], ["H", "1a", 0.1364, 0.0731, 0.7677], ["H", "1a", 0.179, 0.435, 0.9257], ["H", "1a", 0.1948, 0.609, 0.6841], ["H", "1a", 0.2454, 0.7239, 0.7687], ["H", "1a", 0.2706, 0.1831, 0.5219], ["H", "1a", 0.2732, 0.5724, 0.0651], ["H", "1a", 0.3242, 0.9252, 0.127], ["H", "1a", 0.3286, 0.8622, 0.0253], ["H", "1a", 0.4017, 0.1899, 0.7474], ["H", "1a", 0.4214, 0.3768, 0.4412], ["H", "1a", 0.4872, 0.3163, 0.3359], ["H", "1a", 0.4883, 0.023, 0.7552], ["H", "1a", 0.5197, 0.7231, 0.3947], ["H", "1a", 0.5926, 0.7033, 0.9088], ["H", "1a", 0.6203, 0.8558, 0.5027], ["H", "1a", 0.6277, 0.4563, 0.1161], ["H", "1a", 0.6495, 0.3324, 0.7246], ["H", "1a", 0.6795, 0.6698, 0.191], ["H", "1a", 0.7088, 0.4535, 0.3832], ["H", "1a", 0.7404, 0.1104, 0.526], ["H", "1a", 0.7744, 0.4573, 0.8694], ["H", "1a", 0.7896, 0.8364, 0.9326], ["H", "1a", 0.8004, 0.8819, 0.7886], ["H", "1a", 0.8629, 0.4721, 0.5955], ["H", "1a", 0.9132, 0.9909, 0.5207], ["H", "1a", 0.9162, 0.5699, 0.66], ["H", "1a", 0.9564, 0.329, 0.2077], ["H", "1a", 0.9658, 0.236, 0.1288], ["H", "1a", 0.9958, 0.0545, 0.7192], ["H", "1a", 0.9958, 0.6211, 0.1998], ["C", "1a", 0.276, 0.6114, 0.7595], ["C", "1a", 0.3026, 0.4534, 0.9059], ["C", "1a", 0.381, 0.4557, 0.0435], ["C", "1a", 0.5573, 0.497, 0.0096], ["C", "1a", 0.5819, 0.3803, 0.8062], ["C", "1a", 0.6063, 0.763, 0.3519], ["C", "1a", 0.6943, 0.3806, 0.9274], ["C", "1a", 0.7258, 0.7641, 0.4678], ["C", "1a", 0.737, 0.6547, 0.2641], ["C", "1a", 0.8777, 0.5803, 0.5678], ["C", "1a", 0.9072, 0.6989, 0.2214], ["C", "1a", 0.9913, 0.7158, 0.3499], ["O", "1a", 0.0323, 0.2458, 0.184], ["O", "1a", 0.0368, 0.0622, 0.7895], ["O", "1a", 0.0449, 0.552, 0.4841], ["O", "1a", 0.2142, 0.1741, 0.4589], ["O", "1a", 0.2588, 0.8984, 0.0854], ["O", "1a", 0.3836, 0.1143, 0.7283], ["O", "1a", 0.4362, 0.2874, 0.1659], ["O", "1a", 0.4531, 0.3015, 0.8755], ["O", "1a", 0.4605, 0.5588, 0.7034], ["O", "1a", 0.4944, 0.6869, 0.9283], ["O", "1a", 0.4949, 0.9439, 0.2491], ["O", "1a", 0.5184, 0.3443, 0.3979], ["O", "1a", 0.7631, 0.82, 0.8609], ["O", "1a", 0.798, 0.2026, 0.03], ["O", "1a", 0.8075, 0.4595, 0.3474], ["O", "1a", 0.843, 0.0325, 0.5782], ["O", "1a", 0.8465, 0.852, 0.3888], ["O", "1a", 0.8474, 0.8691, 0.0978]]}}, "measured": ["The calculation began from the structure of COD 2005819 (Acta Crystallographica C, 1996, doi:10.1107/S010827019600947X)."], "notes_on_the_results": {"notes": ["DFT reaches this structure both by itself and after a learned potential has taken the relaxation's first steps. No distortion of lower symmetry was looked for, except any that an order of spins or orbitals brings, so the crystal may be unstable against one.", "Another state ties with parallel spins, which are shown by convention.", "Its volume ends 7% smaller than in the measured structure from which it began. The calculation leaves out thermal and zero-point expansion.", "Through its 4 O, each Li shares an edge with 1 Cu. Through its 6 O, Cu shares edges with 2 Li. That count leaves out C.", "The strongest bonds, judged by their lengths, form separate Li₂CuH₂₄C₁₂O₁₄ and H₂O groups, and the shortest contact between those is H–O at 1.58 Å. Between atoms other than H it is O–O at 2.60 Å.", "The formation energy is relative to bcc Li, fcc Cu, H₂ molecules, graphite and O₂ molecules.", "The magnetic order is undecided, since the lowest states are too close to rank with confidence. The spins lie 7.6 Å or more apart and hardly couple, so they would be paramagnetic at all but the lowest temperatures.", "The gap depends on the order: in r²SCAN+rVV10 and on the same k-points, another state, with opposed spins and no net moment, has a gap that is 0.07 eV wider.", "The band gap runs from the top of the valence bands at the zone-boundary point k = (0.5, 0.5, 0.5) in the majority spin to the bottom of the conduction bands at the zone-boundary point k = (0.5, 0, 0) in the other. The least direct gap within one spin lies at the zone-boundary point k = (0.5, 0, −0.5). Here k is in the reciprocal axes of the conventional cell."]}, "run_times": {"relaxation_and_ground_state": ["The learned potential PET-MAD, first guess at the structure, which DFT may not use (65 atoms): 45 s on 4 vCPUs (Intel Xeon).", "r²SCAN+rVV10 single point, 15 runs: from 11 s (65 atoms, 3×3×3 k-mesh, light settings) to 42 s (65 atoms, 3×3×3 k-mesh, spin-polarised) on 16 vCPUs (AMD EPYC), summing to 5.9 min.", "r²SCAN+rVV10 relaxation, 4 runs (spin-polarised): from 42 s (65 atoms, 12 k-points, 9 steps) to 99 s (65 atoms, 80 k-points, 2 steps) on 16 vCPUs, summing to 5.5 min.", "r²SCAN+rVV10 single point with band energies, 3 runs (65 atoms, 80 k-points, spin-polarised): from 70 s (bands at 30 k-points) to 2.2 min (bands at 109 k-points) on 16 vCPUs (AMD EPYC), summing to 5.1 min.", "Together these used 4.4 vCPU-hours."]}}